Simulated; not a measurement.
{"formula": "Ba5GeSi2", "space_group": "I4/mcm", "property": "plasma frequency and Fermi velocity", "method": {"name": "r²SCAN", "program": "The DFT code and BoltzTraP2 26.3.1", "known_error": "In our tests on 28 metals, its plasma frequencies missed the measured ones by 13% in the median and were mostly too high, most of all in the magnets Fe and FeSn, at 1.7 and 2.6 times the measured."}, "notes": ["BoltzTraP2 interpolated the bands from 100 irreducible k-points. The sums over the Fermi surface are at 300 K, without spin–orbit coupling. The plasma frequency is Drude's, unscreened. All electrons are taken to have one mean free path λ, which isn't calculated. Correlations that make electrons heavier are left out."], "structure": {"cell": {"a": 8.529, "c": 16.587}, "sites": [["Ba", "4c", 0, 0, 0], ["Ba", "16l", 0.1837, 0.6837, 0.1409], ["Ge", "4a", 0, 0, 0.25], ["Si", "8h", 0.3987, 0.8987, 0]], "relaxed_in": "r²SCAN", "starting_structure": "a calculated one from the Alexandria database"}, "values": {"plasma_frequency_eV": 1.42, "rms_fermi_velocity_1e5_m_per_s": 2.82, "resistivity_times_mean_free_path_1e-16_ohm_m2": 81.0, "lowest_plasma_frequency_eV": 0.78, "highest_plasma_frequency_eV": 1.64, "resistivity_times_mean_free_path_along_best_axis_1e-16_ohm_m2": 62.8, "resistivity_times_mean_free_path_along_worst_axis_1e-16_ohm_m2": 194}, "ground_state": {"method": "r²SCAN", "program": "dft", "energy_above_hull_meV_per_atom": 19, "magnetic_order": "none"}, "notes_on_the_results": {"notes": ["The plasma frequency is 1.64 eV in the ab plane and 0.78 along c, with a root mean square of 1.42. On their own k-mesh, these sums have 0.36 states per eV and atom at the Fermi level.", "The resistivity times λ is 62.8 × 10⁻¹⁶ Ω m² in the ab plane and 194 along c, with a harmonic mean of 81.0."]}, "run_times": {"this_property": ["r²SCAN single point with band energies, 5 runs (16 atoms, 75 k-points): from 11 s (bands at 20 k-points) to 49 s (bands at 320 k-points) on 16 vCPUs (AMD EPYC), summing to 2.4 min.", "BoltzTraP2, band interpolation and Boltzmann transport, 3 runs (16 atoms, 6 bands): from 2 s (100 irreducible k-points) to 3 s (46 irreducible k-points) on 4 vCPUs (AMD EPYC), summing to 8 s.", "Together these used 39 vCPU-minutes."]}}